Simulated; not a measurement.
{"formula": "KClO3", "space_group": "Pnma", "property": "surface energy and band edges", "of": {"face": "(1 0 0)", "termination": "2 O, with K at 0.11 Å beneath it as cut"}, "method": {"name": "r²SCAN on a slab, with HSE06 for the band edges that are marked so", "program": "dft", "known_error": "In our tests on ten faces, ionisation energies were on average 0.4 eV off in HSE06 and 0.8 in r²SCAN, and up to 1.1 and 1.7 too low (MgO), and seven faces' affinities 0.3 and 0.4 eV off on average, and up to 0.9 and 1.2; the surface energy is untested."}, "notes": ["The band edges are the crystal's own, and leave out the face's states in the gap.", "The cut breaks 15.4 K–O (2.92 Å) bonds per nm², for the two new faces together.", "The slab is bare and stoichiometric. A learned potential (PET-OMat) chose its cut and starting positions, from which r²SCAN relaxed it, with its middle held. A reconstruction may have been missed.", "The remaining notes are on the crystal's structure and ground state.", "The gap in r²SCAN is typically 20 to 30% too narrow, by our tests."], "caution": "Some of these results are doubtful; see the notes after them.", "structure": {"cell": {"a": 13.143, "b": 5.571, "c": 4.654}, "sites": [["K", "4c", 0.1447, 0.25, 0.0177], ["Cl", "4c", 0.4129, 0.25, 0.9738], ["O", "4c", 0.4409, 0.25, 0.6631], ["O", "8d", 0.1527, 0.5351, 0.5212]], "relaxed_in": "r²SCAN", "starting_structure": "a calculated one from the Materials Project", "slab": {"atoms": 40, "thickness_A": 26.3, "surface_cell": {"a": 4.65, "b": 5.57, "gamma": 90.0}}}, "values": {"surface_energy_J_per_m2": 0.15, "ionisation_energy_eV": 6.8, "electron_affinity_eV": 0.71, "ionisation_energy_hse06_eV": 7.61, "electron_affinity_hse06_eV": 0.28, "filled_surface_states_above_valence_top_eV": 0.17, "tensile_surface_stress_averaged_over_directions_N_per_m": 0.3, "outer_atoms_move_out_from_slab_middle_A": {"O": 0.02}}, "ground_state": {"method": "r²SCAN", "program": "dft", "energy_above_hull_meV_per_atom": 105, "magnetic_order": "none"}, "notes_on_the_results": {"notes": ["The face is weakly bound and r²SCAN lacks long-range dispersion forces, so its surface energy may be too low.", "The gap is wider than any in our tests, so the band edges may be off by more than in those.", "Another cut of this face gives 0.12 J/m²."]}, "run_times": {"this_property": ["The learned potential PET-OMat, first guess at the structure, which DFT may not use (20 atoms): 8 s on 4 vCPUs (AMD EPYC).", "The learned potential PET-OMat, screening and relaxations of candidate slabs, 3 runs (at most 128 atoms): from 2.9 min (1 face) to 11 min (12 faces) on 16 vCPUs (AMD EPYC), summing to 18 min.", "r²SCAN relaxation in a fixed cell, 9 runs (cell with vacuum): from 7 s (20 atoms, 12 k-points, 9 steps) to 1.9 min (100 atoms, 6 k-points, 7 steps) on 16 vCPUs, summing to 7.6 min.", "r²SCAN relaxation in a fixed cell (20 atoms, 12 k-points, cell with vacuum, 5 steps): 17 s on 4 vCPUs (Intel Xeon).", "r²SCAN single point, 10 runs: from 9 s (20 atoms, 20 k-points, cell with vacuum) to 45 s (60 atoms, 2 k-points, cell with vacuum) on 4 vCPUs (Intel Xeon), summing to 3.4 min.", "r²SCAN single point, 8 runs (cell with vacuum): from 9 s (40 atoms, 10 k-points) to 75 s (100 atoms, 6 k-points) on 16 vCPUs, summing to 4.5 min.", "r²SCAN single point with band energies, 5 runs (cell with vacuum): from 20 s (40 atoms, 20 k-points, bands at 28 k-points) to 2.4 min (100 atoms, 6 k-points, bands at 14 k-points) on 16 vCPUs, summing to 6.8 min.", "r²SCAN single point with band energies, 2 runs (20 atoms, bands at 1 k-point): 6 s (18 k-points) and 7 s (30 k-points) on 4 vCPUs (Intel Xeon).", "HSE06 single point with band energies (20 atoms, 18 k-points, bands at 5 k-points): 16 s on 16 vCPUs (Intel Xeon).", "HSE06 single point, 5 runs (cell with vacuum): from 11 s (20 atoms, 9 k-points) to 82 s (60 atoms, 2 k-points) on 16 vCPUs, summing to 3.3 min.", "Together these used 11 vCPU-hours.", "These runs were for 5 cuts of its faces together."]}}